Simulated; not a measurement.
{"formula": "Na2PbF6", "space_group": "P-31m", "property": "refractive index and optical absorption", "method": {"name": "r²SCAN by independent particles, moved to HSE06's gap, without excitons, local fields, phonons or spin–orbit coupling", "program": "dft", "known_error": "In our tests on 54 crystals with direct gaps over 1.2 eV, it missed the refractive index measured below the gap by 3% on average, while Abbe numbers were about a quarter too high, and absorption near the edge was often only half the measured."}, "notes": ["If p, d or f levels of Pb form a band edge, spin–orbit coupling mixes them, which can brighten a weak or forbidden transition, though not one that parity forbids, and can shrink the spread between polarisations.", "The onsets rest on HSE06's gap, which is too narrow in such halides, and leave out excitons, which lower a real edge and so take back part of that error. In our tests on five, that gap lay from 1.5 eV under the measured edge of absorption to 0.3 above it.", "The remaining notes are on the crystal's structure and ground state.", "The gap of a halide in r²SCAN is typically 25 to 35% too narrow, by our tests."], "structure": {"cell": {"a": 5.526, "c": 4.836}, "sites": [["Na", "2c", "1/3", "2/3", 0], ["Pb", "1b", 0, 0, 0.5], ["F", "6k", 0.3089, 0, 0.2543]], "relaxed_in": "r²SCAN", "starting_structure": "a calculated one, made by putting other elements into a structure from the Materials Project or the Crystallography Open Database and relaxing it with the learned potential PET-OMat"}, "values": {"refractive_index_at_long_wavelengths": 1.47, "electronic_permittivity": 2.16, "refractive_index_at_589_nm": 1.48, "refractive_index_at_589_nm_by_polarisation": {"across c": 1.49, "along c": 1.48}, "birefringence_at_long_wavelengths": 0.008, "birefringence_at_589_nm": 0.008, "abbe_number": 48, "onset_of_direct_absorption_at_1_per_μm_eV": 5.71, "onset_above_band_gap_eV": 0.06, "onset_of_direct_absorption_at_10_per_μm_eV": 6.09, "direct_absorption_at_589_nm_per_μm": 0, "efficiency_of_an_ideal_solar_cell_0.5_μm_thick_by_direct_absorption_percent": 0.0}, "ground_state": {"method": "r²SCAN", "program": "dft", "energy_above_hull_meV_per_atom": 0, "magnetic_order": "none"}, "notes_on_the_results": {"notes": ["Every transition is moved up by 1.45 eV, which makes the least direct gap 5.68 eV, as in HSE06. The band gap in HSE06 is 5.65 eV, and without phonons nothing is absorbed between the two.", "The transition across r²SCAN's least direct gap, at Γ, is weak: its Kane energy 2|p|²/m is 0.76 eV, as a mean over polarisations (0.00 across c and 2.3 along c). The first transition at that point whose mean Kane energy is 1 eV or more lies 0.22 eV higher.", "Some polarisation reaches 1 per μm at 5.68 eV, and at 5.86 eV all of them do, a spread of 0.18 eV. By axis, it is first reached at 5.86 eV across c and 5.68 eV along c.", "Up to 13 eV, the mean ε₂, smoothed by 0.1 eV, has peaks of 1.3 at 6.7 eV, 1.2 at 7.3 eV, 5.4 at 8.7 eV and 1.7 at 11.8 eV."]}, "run_times": {"this_property": ["HSE06 single point (9 atoms, 4×4×4 k-mesh): 6 s on 16 vCPUs (AMD EPYC).", "r²SCAN single point with independent-particle optics (9 atoms, 150 k-points, 65 bands, k·p interpolation between the k-points): 23 s on 4 vCPUs (Intel Xeon).", "r²SCAN single point with independent-particle optics (9 atoms, 150 k-points, 1 k-point for the optics, 17 empty bands): 8 s on 4 vCPUs (Intel Xeon).", "Together these used 3.7 vCPU-minutes."]}}